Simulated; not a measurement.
{"formula": "Mg6Sn2Si", "space_group": "Immm", "property": "band gap under pressure", "method": {"name": "r²SCAN, from cells of slightly less and more volume with the shape and atoms relaxed, at 0 K", "program": "dft", "known_error": "In our tests of r²SCAN on nine mostly stiff crystals without moments, the gap's dE/d ln V was on average 1.0 eV from the measured one and its dE/dP 7 meV per GPa, though a soft crystal's error per GPa can be many times that."}, "notes": ["The slopes leave out spin–orbit coupling, which can change them."], "caution": "Some of these results are doubtful; see the notes after them.", "structure": {"cell": {"a": 4.684, "b": 6.629, "c": 14.027}, "sites": [["Mg", "4g", 0, 0.2629, 0], ["Mg", "8l", 0, 0.2428, 0.3399], ["Sn", "4i", 0, 0, 0.1662], ["Si", "2c", 0.5, 0.5, 0]], "relaxed_in": "r²SCAN", "starting_structure": "a calculated one from the Materials Project"}, "values": {"gap_slope_with_pressure_meV_per_GPa": null, "gap_slope_with_log_volume_eV": null, "least_direct_gap_slope_with_log_volume_eV": -0.17, "hydrostatic_bulk_modulus_GPa": 49.5}, "ground_state": {"method": "r²SCAN", "program": "dft", "energy_above_hull_meV_per_atom": 11, "band_gap_eV": 0.29, "band_gap_with_spin_orbit_eV": 0.2, "magnetic_order": "none"}, "notes_on_the_results": {"notes": ["With 1% less and more volume (steps of 0.01 in ln V), and the shape and atoms relaxed, the pressure changes by +0.51 and −0.49 GPa, which is a bulk modulus of 49.5 GPa. Each 1% of volume changes a by 0.34%, b by 0.32% and c by 0.33%.", "The r²SCAN gap changes by +4 meV when squeezed and by −9 meV when stretched. Those make no single slope. The squeezed side alone gives a dE/d ln V of −0.41 eV and the stretched side −0.86, and neither counts as a result.", "The least direct gap changes by +1 meV when squeezed and by −2 meV when stretched, so its dE/d ln V is −0.17 eV and its dE/dP is 3.4 meV per GPa.", "A slope of under 1 eV in the volume is within the method's error, so even its sign is unsure.", "The remaining notes are on the crystal's structure and ground state.", "In r²SCAN, a gap as narrow as this crystal's is often half the real one, or less."]}, "run_times": {"this_property": ["r²SCAN relaxation in a fixed cell, 6 runs (9 atoms, 200 k-points): from 5 s (2 steps) to 10 s (3 steps) on 16 vCPUs (AMD EPYC), summing to 49 s.", "r²SCAN single point with band energies, 3 runs (9 atoms, 120 k-points, bands at 117 k-points): 8 to 9 s each on 16 vCPUs (AMD EPYC), summing to 26 s.", "Together these used 20 vCPU-minutes."]}}